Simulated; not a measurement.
{"material": "amorphous Hf₆₅Mg₃₅ oxide", "family": "amorphous high-κ oxides", "design": {"base": "Hf", "second": "Mg", "second_percent": 35, "third": null, "third_percent": 0, "fourth": null, "fourth_percent": 0, "nitrogen": 0}, "nominal_atomic_percent": {"Hf": 24.53, "Mg": 13.21, "O": 62.26}, "method": "One cell of this glass, which learned potentials quenched from the melt and DFT then relaxed. One cell's values scatter about the glass's. Springs kept the hot anions from pairing. So fast a quench leaves more disorder than a real glass has, and the composition may really crystallise or unmix. VASP then calculated the cells in r²SCAN+rVV10 at one k-point, without spin. A cell counts as relaxed if no force is over 0.15 eV/Å. A learned potential proposes how the ions follow a strain or a field, and directions in which it slides are pinned. That can leave one cell's modulus a fifth too high. The moduli are Voigt's averages, an upper bound. Neighbours are counted within 1.32 times the cation's usual distance to its three nearest anions, and their means are over the cations. The mean bond length averages each kind of bond's median. The formation energy is from the elements' crystals and molecules, whose runs had their own cutoff and k-meshes, with no correction. The electrons' responses are plain r²SCAN's. The spectrum is of independent electrons on a finer mesh, with the empty bands raised by HSE06's shift. Tauc's line is fitted where α is 30,000 to 200,000 per cm, and no gap is given where it ends well below the cells' lowest transitions. The index is at 633 nm, from ε∞ in a finite field, with that spectrum's dispersion.", "check_against_measurements": {"summary": "Against measurements on dense films and bulk glasses of oxides and oxynitrides, this method's mean error, and its root-mean-square error in a change, were: density 1% low and 5% (45 cases); Young's modulus 18% low and 21% (29 cases); index 1% high and 3% (34 cases); dielectric constant κ 3% low and 37% (76 cases); Tauc gap 13% low and 23% (31 cases, and 1 with no value). Over amorphous materials of all sorts, they were 1% high and 2% for 50 bond lengths, and 1% high and 13% for 53 coordination numbers. No formation energy or thermal conductivity was compared.", "properties": {"density": {"bar": "met", "least_change_taken_as_resolved": "12%"}, "Young's modulus": {"bar": "missed, with an error in a change of 21% (23% among films), against a bar of 11% and 64% for predicting no change", "least_change_taken_as_resolved": "26%"}, "refractive index": {"bar": "missed, with an error in a change of 4.1% among films, against a bar of 3.5% and 19% for predicting no change", "least_change_taken_as_resolved": "7%"}, "dielectric constant κ": {"bar": "missed, with an error in a change of 37% (45% among films), against a bar of 15% and 90% for predicting no change", "least_change_taken_as_resolved": "57%"}, "Tauc gap": {"bar": "missed, with an error in a change of 23%, against a bar of 9% and 39% for predicting no change", "least_change_taken_as_resolved": "26%"}, "mean bond length": {"bar": "missed, with an error in a change of 2.7% among films, against a bar of 2% and 22% for predicting no change", "least_change_taken_as_resolved": "4%"}, "mean coordination number": {"bar": "missed, with an error in a change of 13% (15% among films), against a bar of 10% and 69% for predicting no change", "least_change_taken_as_resolved": "17%"}}}, "atoms_in_the_cell": {"Hf": 25, "Mg": 13, "O": 63}, "density_g_per_cm3": 8.095, "youngs_modulus_gpa": 138.256, "mean_coordination": 6.0, "mean_bond_length_angstrom": 2.081, "formation_energy_ev_per_atom": -3.534, "static_dielectric_constant": 21.352, "refractive_index": 2.008, "tauc_gap_ev": 5.606, "bulk_modulus_gpa": 118.823, "shear_modulus_gpa": 52.928, "electronic_dielectric_constant": 3.922, "hse06_gap_between_levels_at_gamma_ev": 5.605, "failures": [], "structure_from_the_learned_potential": {"cubic_cell_side_angstrom": 10.606, "positions_angstrom": {"Hf": [[1.557, 1.562, 3.702], [0.216, 7.915, 9.375], [9.31, 0.368, 8.806], [9.386, 4.656, 4.332], [3.363, 7.575, 9.957], [9.594, 4.813, 7.894], [1.1, 10.565, 0.62], [3.456, 2.8, 0.706], [9.704, 7.599, 6.015], [6.781, 6.115, 6.304], [2.018, 5.521, 6.494], [6.07, 5.137, 9.679], [6.773, 1.487, 3.742], [2.313, 8.601, 3.859], [1.713, 4.929, 9.503], [8.978, 4.857, 0.543], [6.737, 1.894, 10.428], [4.098, 3.638, 5.003], [6.225, 9.586, 8.908], [2.077, 4.935, 2.779], [6.085, 4.529, 2.587], [9.875, 9.8, 3.483], [4.749, 10.062, 2.267], [4.141, 0.514, 6.002], [8.134, 8.762, 0.701]], "Mg": [[7.055, 2.538, 7.096], [1.004, 10.12, 6.46], [4.232, 8.18, 6.665], [4.191, 2.783, 7.993], [0.125, 7.203, 1.835], [3.465, 10.514, 9.323], [9.64, 1.832, 5.69], [4.678, 6.669, 4.226], [9.35, 2.226, 2.339], [5.553, 7.42, 1.337], [1.335, 2.054, 8.285], [7.211, 9.986, 6.003], [7.382, 7.84, 3.678]], "O": [[4.215, 8.938, 0.658], [6.584, 8.978, 2.091], [7.945, 9.716, 7.852], [5.783, 6.097, 7.987], [7.827, 3.595, 3.366], [10.482, 1.051, 7.289], [5.309, 2.826, 3.528], [3.09, 6.957, 5.502], [5.89, 3.282, 8.889], [4.049, 5.014, 3.138], [10.528, 8.83, 7.534], [5.514, 10.003, 6.95], [5.363, 3.508, 0.765], [10.403, 2.867, 4.083], [5.305, 0.698, 9.476], [0.457, 8.474, 4.795], [5.736, 4.911, 5.125], [5.915, 1.05, 1.689], [4.295, 8.713, 8.592], [7.716, 1.302, 5.578], [2.932, 1.891, 5.093], [2.84, 9.546, 5.758], [2.813, 10.552, 3.117], [1.855, 9.202, 9.725], [1.765, 6.838, 2.921], [6.172, 6.468, 2.961], [1.485, 6.812, 10.579], [8.319, 6.358, 4.738], [2.863, 6.257, 8.396], [8.074, 4.841, 9.25], [2.994, 0.984, 7.703], [9.449, 7.022, 0.132], [2.832, 3.146, 9.407], [9.032, 8.191, 2.473], [8.545, 6.538, 7.326], [2.925, 0.852, 0.442], [8.689, 3.818, 6.309], [0.938, 3.93, 7.634], [2.472, 2.809, 2.465], [7.088, 5.408, 0.929], [6.744, 7.996, 10.132], [10.172, 5.136, 2.374], [8.346, 2.896, 0.784], [3.536, 4.25, 6.835], [0.045, 5.757, 5.615], [5.481, 0.064, 4.283], [4.18, 8.294, 3.237], [2.124, 4.394, 4.722], [2.383, 4.554, 0.788], [8.544, 9.007, 4.972], [0.401, 6.302, 8.124], [8.443, 0.584, 2.989], [5.946, 7.709, 5.556], [0.834, 9.105, 2.198], [0.288, 0.401, 4.816], [9.912, 9.518, 10.363], [10.444, 4.348, 9.878], [4.609, 6.212, 0.091], [0.253, 0.984, 2.145], [7.622, 10.551, 10.37], [5.213, 2.275, 6.313], [8.048, 1.878, 8.712], [0.356, 1.192, 9.844]]}}, "structure_relaxed_by_dft": {"cubic_cell_side_angstrom": 10.588, "positions_angstrom": {"Hf": [[1.546, 1.556, 3.703], [0.204, 7.9, 9.365], [9.31, 0.357, 8.793], [9.367, 4.645, 4.345], [3.354, 7.565, 9.939], [9.585, 4.816, 7.877], [1.104, 10.536, 0.62], [3.459, 2.791, 0.717], [9.685, 7.608, 6.006], [6.77, 6.098, 6.284], [2.019, 5.509, 6.48], [6.066, 5.146, 9.666], [6.76, 1.488, 3.727], [2.316, 8.573, 3.86], [1.718, 4.916, 9.494], [8.962, 4.852, 0.537], [6.733, 1.895, 10.401], [4.073, 3.63, 4.977], [6.213, 9.568, 8.895], [2.038, 4.918, 2.768], [6.064, 4.521, 2.589], [9.862, 9.781, 3.47], [4.72, 10.066, 2.253], [4.146, 0.508, 5.977], [8.107, 8.749, 0.711]], "Mg": [[7.045, 2.535, 7.082], [1.032, 10.129, 6.482], [4.24, 8.167, 6.651], [4.188, 2.776, 7.976], [0.126, 7.187, 1.834], [3.459, 10.499, 9.302], [9.619, 1.817, 5.68], [4.675, 6.656, 4.215], [9.333, 2.223, 2.339], [5.508, 7.424, 1.363], [1.341, 2.061, 8.275], [7.204, 9.979, 6.0], [7.362, 7.839, 3.675]], "O": [[4.21, 8.931, 0.64], [6.563, 8.974, 2.091], [7.937, 9.693, 7.84], [5.768, 6.1, 7.965], [7.81, 3.575, 3.372], [10.469, 1.069, 7.282], [5.279, 2.813, 3.504], [3.092, 6.946, 5.478], [5.892, 3.291, 8.864], [4.028, 5.005, 3.129], [10.503, 8.848, 7.534], [5.51, 9.984, 6.94], [5.36, 3.502, 0.752], [10.386, 2.856, 4.08], [5.292, 0.705, 9.453], [0.456, 8.433, 4.773], [5.731, 4.894, 5.093], [5.907, 1.055, 1.681], [4.287, 8.702, 8.576], [7.702, 1.298, 5.562], [2.924, 1.882, 5.086], [2.84, 9.522, 5.749], [2.793, 10.526, 3.118], [1.851, 9.183, 9.703], [1.763, 6.822, 2.915], [6.17, 6.457, 2.958], [1.483, 6.799, 10.564], [8.31, 6.356, 4.728], [2.855, 6.246, 8.378], [8.063, 4.851, 9.238], [2.98, 0.975, 7.684], [9.431, 7.007, 0.139], [2.837, 3.128, 9.398], [9.016, 8.169, 2.478], [8.53, 6.533, 7.314], [2.938, 0.838, 0.466], [8.668, 3.816, 6.294], [0.953, 3.936, 7.621], [2.475, 2.801, 2.475], [7.082, 5.397, 0.936], [6.727, 7.969, 10.121], [10.177, 5.108, 2.371], [8.335, 2.887, 0.781], [3.542, 4.244, 6.817], [0.033, 5.742, 5.624], [5.453, 0.068, 4.267], [4.179, 8.268, 3.199], [2.1, 4.38, 4.714], [2.369, 4.528, 0.791], [8.528, 9.004, 4.967], [0.399, 6.305, 8.112], [8.426, 0.573, 2.971], [5.941, 7.697, 5.54], [0.834, 9.082, 2.183], [0.288, 0.382, 4.822], [9.893, 9.509, 10.36], [10.426, 4.345, 9.849], [4.594, 6.2, 0.105], [0.248, 0.968, 2.146], [7.61, 10.532, 10.347], [5.208, 2.267, 6.294], [8.04, 1.87, 8.687], [0.371, 1.192, 9.832]]}}, "run_times": ["melt and quench on the learned potential PET-MAD-S 1.6 (with VASP's single points, to correct its pressure), 6 runs (98 to 101 atoms): 6,382 to 13,821 s each on 4 vCPUs (AMD EPYC).", "r²SCAN+rVV10 relaxation in VASP, 6 runs (98 to 101 atoms): 310 to 596 s each on 16 vCPUs (AMD EPYC).", "r²SCAN response to a field in VASP, 4 runs (98 to 101 atoms): 1,169 to 1,571 s each on 16 vCPUs (AMD EPYC).", "r²SCAN+rVV10 force constants in VASP, 4 runs (98 to 101 atoms): 582 to 881 s each on 16 vCPUs (AMD EPYC).", "r²SCAN+rVV10 elastic constants in VASP, 6 runs (98 to 101 atoms): 751 to 1,310 s each on 16 vCPUs (AMD EPYC).", "HSE06 levels in VASP, 4 runs (98 to 101 atoms): 106 to 238 s each on 16 vCPUs (AMD EPYC, Intel Xeon).", "r²SCAN optical spectrum in VASP, 4 runs (98 to 101 atoms): 495 to 760 s each on 16 vCPUs (AMD EPYC, Intel Xeon)."]}